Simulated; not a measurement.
{"formula": "CaYZnIn", "space_group": "P4mm", "property": "magnetic ground state among collinear orders", "method": {"name": "r²SCAN", "program": "dft", "known_error": "On metals with no moment on V to Ni or in an f shell in our tests, it told rightly whether a magnet has a net moment or is an antiferromagnet in 4 of 7, gave moments to 7 of 18 that have no magnetic order, and made weak magnets' moments several times too large. Its competing phases and elements may have used any of our builds. Put on one zero, their energies agreed within 0.13 meV per atom in nine of ten, but about one magnetic run in fifty ended in another state."}, "notes": ["The moments are spins alone, and a site's is that within a sphere whose radius is about 0.4 of its atom's shortest bond.", "The polarisation is averaged over about 0.1 eV."], "caution": "Some of these results are doubtful; see the notes after them.", "structure": {"cell": {"a": 3.661, "c": 7.578}, "sites": [["Ca", "1a", 0, 0, 0], ["Y", "1a", 0, 0, 0.4647], ["Zn", "1b", 0.5, 0.5, 0.2472], ["In", "1b", 0.5, 0.5, 0.7267]], "relaxed_in": "r²SCAN", "starting_structure": "a calculated one from the Alexandria database"}, "values": {"magnetic_order": "ferromagnetic", "kind_of_order_is_decided_in_this_method": false, "net_moment_μB_per_formula_unit": 0.21, "magnetisation_T": 0.024, "site_moments_μB": {"Y": 0.11}, "spin_polarisation_at_fermi_level_percent": 3, "list_of_orders": [{"order": "parallel spins", "energy_meV_per_magnetic_atom": 0}, {"order": "no moments", "energy_meV_per_magnetic_atom": 14.8}]}, "ground_state": {"method": "r²SCAN", "program": "dft", "energy_above_hull_meV_per_atom": 40}, "notes_on_the_results": {"notes": ["By their coarse meshes of k-points, the list's energies can be several meV off.", "The magnetic order is undecided, since a rougher run with opposed spins, which are slight within the atomic spheres, ended near or below parallel spins and wasn't followed up. The values are for the lowest of the other states. DFT often gives a metal weak moments that the real one lacks, so this one's may not be real.", "No state is clearly lower than this one, of those found from six collinear starts. The list's distances and energies, per Y, are from rougher runs with fewer k-points, on the structure relaxed from parallel spins. With the two compared states relaxed and with the full k-points, the best other state lies 8.2 meV per Y higher. One rougher run, whose opposed spins are slight within the atomic spheres, ended 0.4 meV per Y above parallel spins, and isn't counted among the other states. So parallel spins may lead by less or not at all."]}}